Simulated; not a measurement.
{"formula": "InAlTe3", "space_group": "Cc", "property": "point defect", "of": {"defect": "Si on Al's site"}, "method": {"name": "HSE06 supercell at one k-point, with the atoms held where r²SCAN+rVV10 left them after a search in PBEsol, and corrected for its size", "program": "VASP 6.6.1, with our DFT code for the band gap and the permittivities, and pydefect 0.10.1 for the correction"}, "notes": ["Charges from +1 to −1 were calculated, in a supercell of 50 atoms whose images lie 11.8 Å apart. There, at one mean-value k-point, away from Γ, VASP relaxed eleven defect structures with PBEsol, and then, with r²SCAN+rVV10, the best at each charge that the defect held. A relaxation stops, often at its first step in the second functional, once it is predicted to gain under 4 meV more in the first or 8 meV in the second, and that gain is counted. One that runs out of steps may have up to 50 meV left. The size correction (after Kumagai and Oba) uses a static permittivity of 10.4 to 13.3 by axis.", "Only the nearest neighbours are listed, so longer bonds may be left out.", "The remaining notes are on the crystal's structure and ground state.", "The gap in r²SCAN+rVV10 is typically 20 to 30% too narrow, by our tests.", "With spin–orbit coupling a gap in r²SCAN+rVV10 is usually too narrow, so it needn't be nearer the real one than the gap without."], "caution": "Some of these results are doubtful; see the notes after them.", "values": {"host_band_gap_eV": 1.6, "stable_charges": [1, 0, -1], "transition_levels": [{"charges": "+1/0", "above_valence_band_eV": 1.26, "below_conduction_band_eV": 0.35}, {"charges": "0/-1", "above_valence_band_eV": 1.26, "below_conduction_band_eV": 0.35}]}, "structure": {"cell": {"a": 7.405, "b": 13.027, "c": 7.349, "beta": 106.73}, "sites": [["In", "4a", 0, 0.2481, 0], ["Al", "4a", 0.0296, 0.4167, 0.5079], ["Te", "4a", 0.3629, 0.0712, 0.6335], ["Te", "4a", 0.3873, 0.4259, 0.6466], ["Te", "4a", 0.4001, 0.2603, 0.0996]], "relaxed_in": "r²SCAN+rVV10", "starting_structure": "a calculated one, made by putting other elements into a structure from the Materials Project or the Crystallography Open Database and relaxing it with the learned potential PET-OMat"}, "ground_state": {"method": "r²SCAN+rVV10", "program": "our DFT code", "energy_above_hull_meV_per_atom": 0, "magnetic_order": "none"}, "notes_on_the_results": {"notes": ["VASP then ran HSE06 on four of the defect's structures and on the perfect cell, with the atoms held. Those are the states that were stable in r²SCAN or might become so, and the hybrid hasn't tested any other charge. The valence-band top is the perfect cell's highest level, moved by r²SCAN's step from its k-point to the true top, and the gap of 1.6 eV is HSE06's by our DFT code. These values leave out spin–orbit coupling, which narrows the ground state's gap by 0.14 eV.", "As the Fermi level rises through the gap, the defect's charge goes from +1 to 0, then −1. (+1/0) lies 1.26 eV above the valence-band top and 0.35 eV below the conduction-band bottom. (0/−1) lies 1.26 eV above the valence-band top and 0.35 eV below the conduction-band bottom.", "Counting from the valence-band top, the study from r²SCAN+rVV10's energies, in the same gap, has (+1/0) at 1.16 eV; (0/−1) at 1.24 eV.", "At a charge of +1, it has 4 Te at 2.47 to 2.60 Å, where Al had 4 Te at 2.55 to 2.68 Å. At a charge of 0, with one unpaired electron and 69% of the atoms' spin on one Si, two Te and one In, it has 4 Te at 2.51 to 2.70 Å, where Al had 4 Te at 2.55 to 2.68 Å. At a charge of −1, it has 4 Te at 2.55 to 2.78 Å, where Al had 4 Te at 2.55 to 2.68 Å, and lies 0.3 Å off the site, and two Te have formed a bond of 3.19 Å.", "The charge 0 is stable by only 0.01 eV, which is within this method's error, so it may not be stable at all."], "on_the_method": {"known_error": "Twenty donors' levels were 0.13 eV from measured ones on average, but the eight deeper than 0.1 eV were 0.3 off and the worst 1.2."}}, "run_times": {"this_property": ["Our DFT code, r²SCAN single point, 2 runs (10 atoms): 8 s (3×3×3 k-mesh) and 29 s (5×5×5 k-mesh) on 4 vCPUs (Intel Xeon 6975P-C).", "Our DFT code, r²SCAN single point with band energies, 2 runs (10 atoms, 3×3×3 k-mesh): 10 s (bands at 26 k-points) and 93 s (bands at 79 k-points) on 4 vCPUs (AMD EPYC).", "Our DFT code, r²SCAN single point with band energies (10 atoms, 3×3×3 k-mesh, bands at 17 k-points): 6 s on 16 vCPUs (Intel Xeon).", "Our DFT code, HSE06 single point with band energies (10 atoms, 45 k-points, bands at 4 k-points): 2.6 min on 16 vCPUs (AMD EPYC).", "Our DFT code, r²SCAN single point with band energies (10 atoms, 4×4×4 k-mesh, bands at 4 k-points): 19 s on 4 vCPUs (AMD EPYC).", "Our DFT code, r²SCAN DFPT Γ-point phonons, permittivity and Born charges with their ground state (10 atoms, 45 k-points, 5×5×5 k-mesh for the density and further k-points of its own for the field's response): 2.6 min on 16 vCPUs (AMD EPYC).", "pydefect, finite-size charge corrections, 19 runs: 2 to 4 s each on 4 vCPUs (AMD EPYC), summing to 57 s.", "Its runs, timed or not, include those on the perfect crystal, and the semilocal search for the defect's structures."]}}